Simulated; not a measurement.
{"formula": "Ba3(BO3)2", "space_group": "R-3c", "property": "band gap under pressure", "method": {"name": "r²SCAN, from cells of slightly less and more volume with the shape and atoms relaxed, at 0 K", "program": "dft", "known_error": "In our tests of r²SCAN on nine mostly stiff crystals without moments, the gap's dE/d ln V was on average 1.0 eV from the measured one and its dE/dP 7 meV per GPa, though a soft crystal's error per GPa can be many times that."}, "notes": ["The remaining notes are on the crystal's structure and ground state.", "The gap in r²SCAN is typically 20 to 30% too narrow, by our tests."], "caution": "Some of these results are doubtful; see the notes after them.", "structure": {"cell": {"a": 9.518, "c": 13.515}, "sites": [["Ba", "18e", 0.3487, 0, 0.25], ["B", "12c", 0, 0, 0.114], ["O", "36f", 0.0059, 0.1491, 0.3864]], "relaxed_in": "r²SCAN", "starting_structure": "a calculated one from the Materials Project"}, "values": {"gap_slope_with_pressure_meV_per_GPa": 107, "gap_slope_with_log_volume_eV": -5.64, "least_direct_gap_slope_with_log_volume_eV": -6.49, "hydrostatic_bulk_modulus_GPa": 52.7}, "ground_state": {"method": "r²SCAN", "program": "dft", "energy_above_hull_meV_per_atom": 7, "band_gap_eV": 4.93, "magnetic_order": "none"}, "notes_on_the_results": {"notes": ["With 2% less and more volume (steps of 0.02 in ln V), and the shape and atoms relaxed, the pressure changes by +1.12 and −0.99 GPa, which is a bulk modulus of 52.7 GPa. Each 1% of volume changes a by 0.07% and c by 0.86%.", "The r²SCAN gap changes by +112 meV when squeezed and by −113 meV when stretched, so dE/d ln V is −5.64 eV and dE/dP is 107.0 meV per GPa.", "The least direct gap changes by +131 meV when squeezed and by −129 meV when stretched, so its dE/d ln V is −6.49 eV and its dE/dP is 123.1 meV per GPa.", "A small strain leads to a lower energy, so the structure may be unstable, and these results are for it with its symmetry kept.", "The remaining notes are on the crystal's structure and ground state.", "The crystal lies 7 meV per atom above another structure of this formula, one from our own calculations in space group C2/c."]}, "run_times": {"this_property": ["r²SCAN relaxation in a fixed cell, 5 runs (22 atoms, 112 k-points): from 10 s (3 steps) to 17 s (5 steps) on 16 vCPUs (AMD EPYC), summing to 66 s.", "r²SCAN single point with band energies, 3 runs (22 atoms, 32 k-points, bands at 26 k-points): 9 to 11 s each on 16 vCPUs (AMD EPYC), summing to 29 s.", "Together these used 25 vCPU-minutes."]}}